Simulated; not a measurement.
{"formula": "FeCo2Ir", "space_group": "P4/mmm", "property": "Bader charges", "method": {"name": "r²SCAN, with Bader's analysis of the density", "program": "our DFT code", "known_error": "In our tests on over 100 crystals, our DFT code's and VASP's mean charges of an element differed by 0.01 e in the median, and by about 0.3 e at most, in perchlorates, where our DFT code's match a calculation with all the electrons."}, "notes": ["A Bader charge is not an oxidation state: in a salt it's usually smaller, and in an alloy it also counts how the atoms share the space.", "Our own script averages the atoms' charges, and gives any maximum of the density on a bond between two like atoms of a non-metal or metalloid to those atoms.", "Electrons between the atoms, as in an electride, count as an atom's unless the density has a maximum there.", "The values leave out spin–orbit coupling.", "The remaining notes are on the crystal's structure and ground state.", "r²SCAN puts the magnetic metals Cr, Fe and Co too low in energy beside many of their compounds, so one that has been made can seem unstable, most of all where that element is among its competing phases.", "The magnetic orders were compared without spin–orbit coupling, which is strong on Ir, and can change which is lowest.", "r²SCAN can give a metal moments that are too large, or that the real one lacks, and can choose the wrong order."], "structure": {"cell": {"a": 3.639, "c": 3.715}, "sites": [["Fe", "1a", 0, 0, 0], ["Co", "2e", 0, 0.5, 0.5], ["Ir", "1c", 0.5, 0.5, 0]], "relaxed_in": "r²SCAN", "starting_structure": "a calculated one from the Alexandria database"}, "values": {"mean_charges_e": {"Fe": 0.57, "Co": 0.21, "Ir": -0.99}, "mean_basin_volumes_Å3": {"Fe": 10.1, "Co": 10.7, "Ir": 17.7}}, "ground_state": {"method": "r²SCAN", "program": "our DFT code", "energy_above_hull_meV_per_atom": 86, "magnetic_order": "ferromagnetic"}, "run_times": {"this_property": ["Our DFT code, r²SCAN single point with Bader charges (4 atoms, 4,056 k-points, spin-polarised): 1.9 min on 4 vCPUs (Intel Xeon)."]}}